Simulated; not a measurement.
{"series": "AlH(CH3)* → Al(CH3)* + H*, on the clean faces of conductors", "what_changes": "the face", "about": "These values are gathered from the members' own records, and the series may have further members that aren't given here. A pair of members is compared in the methods that have both. The methods disagree on it if two put it in opposite orders, each by more than any stated margin, and it's otherwise too close to tell if one is within that margin. Signs are counted likewise. A percentage is null where the mean size is within the margin. Agreement between methods doesn't show that they're right.", "quantities": [{"quantity": "the reaction's energy, in eV", "methods_and_checks": ["Plane-wave PAW DFT. rev-vdW-DF2 made the structures and vibrations, from starts that learned potentials proposed, and r²SCAN+rVV10, optB88-vdW and RPBE are single points on those structures. optB88-vdW is close kin to rev-vdW-DF2, so their agreement shows little, and RPBE has no dispersion, so it binds large fragments too weakly. A star marks what is adsorbed. Each fragment is alone in its cell on a clean face, where a film that grows is crowded and rough. Energies are electronic, with no zero-point energy unless they say so. Against 9 binding energies of H, O and small molecules on Ru, Rh and Ir, derived from measurements, the mean absolute error was 0.33 eV (29% of the mean size) in rev-vdW-DF2, 0.49 (43%) in r²SCAN+rVV10, 0.33 (29%) in optB88-vdW and 0.29 (25%) in RPBE. In rev-vdW-DF2, all of them were too strong. RPBE's error is mostly that of NH₃ and two alkanes, which it binds too weakly or not at all. In rev-vdW-DF2, 7 differences between them of over 0.2 eV (0.61 on average) were 25% off, and 100% had the right sign. So rev-vdW-DF2 missed our pass mark (0.2 eV and 25%, with differences under 50% off and 85% right in sign). Trends between faces are barely tested. No measured case had a halogen, a precursor or a large ligand, or was on Mo or a compound. In all 26 whole reactions that were checked against tabulated enthalpies (of metal halides, carbonyls and RuO₄), all four methods put the way from the gaseous precursor to the film too far uphill, by a mean 1.6 to 1.9 eV a molecule (47% to 57% of the mean size). Their spread doesn't show this error, and how it's shared among the steps is unknown."], "members": [{"member": "Al₃Sc(111)", "rev-vdW-DF2": -0.04, "r²SCAN+rVV10": -0.17, "optB88-vdW": -0.02, "RPBE": -0.08}, {"member": "Al₃Ta(110)", "rev-vdW-DF2": 0.66, "r²SCAN+rVV10": 0.72, "optB88-vdW": 0.68, "RPBE": 0.64}, {"member": "Al₃Ti(110)", "rev-vdW-DF2": 0.03, "r²SCAN+rVV10": 0.04, "optB88-vdW": 0.08, "RPBE": 0.1}, {"member": "CoAl(110)", "rev-vdW-DF2": -0.12, "r²SCAN+rVV10": -0.09, "optB88-vdW": -0.1, "RPBE": -0.11}, {"member": "D0₂₃-ZrAl₃(110)", "rev-vdW-DF2": 0.05, "r²SCAN+rVV10": 0.0, "optB88-vdW": 0.09, "RPBE": 0.04}, {"member": "IrAl(110)", "note": "AlH(CH3)* is 0.80 eV higher in rev-vdW-DF2 in the lowest pose found with no bond past the usual limit.", "rev-vdW-DF2": -0.08, "r²SCAN+rVV10": -0.05, "optB88-vdW": -0.09, "RPBE": -0.07}, {"member": "NiAl(100)", "rev-vdW-DF2": -0.27, "r²SCAN+rVV10": -0.23, "optB88-vdW": -0.31, "RPBE": -0.34}, {"member": "NiAl(110)", "rev-vdW-DF2": -0.13, "r²SCAN+rVV10": -0.17, "optB88-vdW": -0.09, "RPBE": -0.11}, {"member": "Ni₂Al₃(10-11)", "rev-vdW-DF2": -0.14, "r²SCAN+rVV10": -0.17, "optB88-vdW": -0.17, "RPBE": -0.13}, {"member": "RhAl(110)", "note": "AlH(CH3)* is 0.62 eV higher in rev-vdW-DF2 in the lowest pose found with no bond past the usual limit.", "rev-vdW-DF2": -0.08, "r²SCAN+rVV10": -0.06, "optB88-vdW": -0.07, "RPBE": -0.06}, {"member": "RuAl(100)", "rev-vdW-DF2": 0.69, "r²SCAN+rVV10": 0.99, "optB88-vdW": 0.69, "RPBE": 0.69}, {"member": "RuAl(110)", "rev-vdW-DF2": 0.09, "r²SCAN+rVV10": 0.07, "optB88-vdW": 0.11, "RPBE": 0.11}, {"member": "γ-TiAl(110)", "rev-vdW-DF2": -0.55, "r²SCAN+rVV10": -0.59, "optB88-vdW": -0.5, "RPBE": -0.46}, {"member": "η₂-CuAl(001)", "rev-vdW-DF2": 0.35, "r²SCAN+rVV10": 0.52, "optB88-vdW": 0.3, "RPBE": 0.29}, {"member": "θ-CuAl₂(001)", "rev-vdW-DF2": 0.34, "r²SCAN+rVV10": 0.33, "optB88-vdW": 0.43, "RPBE": 0.37}, {"member": "θ-CuAl₂(101)", "rev-vdW-DF2": -0.14, "r²SCAN+rVV10": -0.33, "optB88-vdW": -0.05, "RPBE": -0.21}], "agreement": {"margin": 0.05, "all methods but RPBE": {"on_each_member's_sign": {"agree": 11, "disagree": 0, "too_close_to_tell": 5}, "on_each_pair's_order": {"agree": 94, "disagree": 5, "too_close_to_tell": 21}}, "all methods": {"on_each_member's_sign": {"agree": 11, "disagree": 0, "too_close_to_tell": 5}, "on_each_pair's_order": {"agree": 94, "disagree": 5, "too_close_to_tell": 21}}, "r²SCAN+rVV10 against rev-vdW-DF2": {"on_each_member's_sign": {"agree": 12, "disagree": 0, "too_close_to_tell": 4}, "on_each_pair's_order": {"agree": 97, "disagree": 2, "too_close_to_tell": 21}, "mean_difference": 0.00938, "mean_absolute_difference_as_percent_of_the_mean_size": 31.1, "mean_absolute_difference_in_changes_between_members_as_percent_of_their_mean_size": 32.7}, "optB88-vdW against rev-vdW-DF2": {"on_each_member's_sign": {"agree": 12, "disagree": 0, "too_close_to_tell": 4}, "on_each_pair's_order": {"agree": 99, "disagree": 0, "too_close_to_tell": 21}, "mean_difference": 0.02, "mean_absolute_difference_as_percent_of_the_mean_size": 15.4, "mean_absolute_difference_in_changes_between_members_as_percent_of_their_mean_size": 13.1}, "RPBE against rev-vdW-DF2": {"on_each_member's_sign": {"agree": 13, "disagree": 0, "too_close_to_tell": 3}, "on_each_pair's_order": {"agree": 99, "disagree": 0, "too_close_to_tell": 21}, "mean_difference": 0.000625, "mean_absolute_difference_as_percent_of_the_mean_size": 14.6, "mean_absolute_difference_in_changes_between_members_as_percent_of_their_mean_size": 14.4}}}, {"quantity": "the barrier, as the rise from the reactants to the highest of them, the top and the products, in eV", "methods_and_checks": ["Plane-wave PAW DFT. rev-vdW-DF2 made the structures and vibrations, from starts that learned potentials proposed, and r²SCAN+rVV10, optB88-vdW and RPBE are single points on those structures. optB88-vdW is close kin to rev-vdW-DF2, so their agreement shows little, and RPBE has no dispersion, so it binds large fragments too weakly. A star marks what is adsorbed. Each fragment is alone in its cell on a clean face, where a film that grows is crowded and rough. Energies are electronic, with no zero-point energy unless they say so. Against 15 barriers of small molecules on Ru, Rh, Ir and NiAl, derived from measurements (three are those of functionals that match molecular beams, one of them RPBE), the mean absolute error was 0.41 eV (46% of the mean size) in rev-vdW-DF2, 0.50 (55%) in r²SCAN+rVV10, 0.35 (39%) in optB88-vdW and 0.16 (18%) in RPBE. On average rev-vdW-DF2 put the 7 from the gas 0.56 eV (77%) too low, the 5 splittings on the surface 0.29 eV (31%) too low and the 3 recombinations 0.28 eV (22%) too high. In rev-vdW-DF2, 29 differences between them of over 0.2 eV (0.87 on average) were 58% off, and 86% had the right sign. So rev-vdW-DF2 missed our pass mark (0.2 eV and 25%, with differences under 50% off and 85% right in sign). RPBE met it. Trends between faces are barely tested. No measured case had a halogen, a precursor or a large ligand, or was on Mo or a silicide. In all 26 whole reactions that were checked against tabulated enthalpies (of metal halides, carbonyls and RuO₄), all four methods put the way from the gaseous precursor to the film too far uphill, by a mean 1.6 to 1.9 eV a molecule (47% to 57% of the mean size). Their spread doesn't show this error, and how it's shared among the steps is unknown."], "members": [{"member": "Al₃Sc(111)", "note": "In DFT a rough band between a minimum of the reactants and one of the products showed no saddle above both, so the top is the highest minimum on it.", "rev-vdW-DF2": 0.4, "r²SCAN+rVV10": 0.31, "optB88-vdW": 0.42, "RPBE": 0.37}, {"member": "Al₃Ta(110)", "note": "The minimum just after the top lies 0.25 eV below the products apart, so the way back from there is that much higher.", "rev-vdW-DF2": 0.66, "r²SCAN+rVV10": 0.72, "optB88-vdW": 0.68, "RPBE": 0.64}, {"member": "Al₃Ti(110)", "rev-vdW-DF2": 0.29, "r²SCAN+rVV10": 0.33, "optB88-vdW": 0.35, "RPBE": 0.38}, {"member": "CoAl(110)", "rev-vdW-DF2": 0.02, "r²SCAN+rVV10": 0.04, "optB88-vdW": 0.03, "RPBE": 0.03}, {"member": "D0₂₃-ZrAl₃(110)", "rev-vdW-DF2": 0.24, "r²SCAN+rVV10": 0.29, "optB88-vdW": 0.26, "RPBE": 0.24}, {"member": "IrAl(110)", "note": "The Al–H distance is already 2.13 Å in the minimum before this saddle, as such a bond is stretched in the reactant too. AlH(CH3)* is 0.80 eV higher in rev-vdW-DF2 in the lowest pose found with no bond past the usual limit.", "rev-vdW-DF2": 0.15, "r²SCAN+rVV10": 0.18, "optB88-vdW": 0.18, "RPBE": 0.16}, {"member": "NiAl(100)", "rev-vdW-DF2": 0.37, "r²SCAN+rVV10": 0.46, "optB88-vdW": 0.37, "RPBE": 0.35}, {"member": "NiAl(110)", "rev-vdW-DF2": 0.08, "r²SCAN+rVV10": 0.08, "optB88-vdW": 0.1, "RPBE": 0.1}, {"member": "Ni₂Al₃(10-11)", "rev-vdW-DF2": 0.25, "r²SCAN+rVV10": 0.27, "optB88-vdW": 0.23, "RPBE": 0.27}, {"member": "RhAl(110)", "note": "The Al–H distance is already 2.04 Å in the minimum before this saddle, as such a bond is stretched in the reactant too. AlH(CH3)* is 0.62 eV higher in rev-vdW-DF2 in the lowest pose found with no bond past the usual limit.", "rev-vdW-DF2": 0.03, "r²SCAN+rVV10": 0.04, "optB88-vdW": 0.04, "RPBE": 0.03}, {"member": "RuAl(100)", "rev-vdW-DF2": 0.91, "r²SCAN+rVV10": 1.24, "optB88-vdW": 0.88, "RPBE": 1.01}, {"member": "RuAl(110)", "rev-vdW-DF2": 0.09, "r²SCAN+rVV10": 0.07, "optB88-vdW": 0.11, "RPBE": 0.11}, {"member": "γ-TiAl(110)", "note": "On the lowest proposed path DFT found no saddle, and its start relaxed straight to the products.", "rev-vdW-DF2": 0.03, "r²SCAN+rVV10": 0.06, "optB88-vdW": 0.07, "RPBE": 0.13}, {"member": "η₂-CuAl(001)", "rev-vdW-DF2": 0.82, "r²SCAN+rVV10": 0.92, "optB88-vdW": 0.86, "RPBE": 0.81}, {"member": "θ-CuAl₂(001)", "note": "The top moves an atom of the slab by 1.05 Å, so it doesn't simply lie on the face as that was cut.", "rev-vdW-DF2": 0.5, "r²SCAN+rVV10": 0.6, "optB88-vdW": 0.48, "RPBE": 0.44}, {"member": "θ-CuAl₂(101)", "rev-vdW-DF2": 0.31, "r²SCAN+rVV10": 0.19, "optB88-vdW": 0.38, "RPBE": 0.27}], "agreement": {"margin": 0.05, "all methods but RPBE": {"on_each_member's_sign": {"agree": 13, "disagree": 0, "too_close_to_tell": 3}, "on_each_pair's_order": {"agree": 94, "disagree": 2, "too_close_to_tell": 24}}, "all methods": {"on_each_member's_sign": {"agree": 13, "disagree": 0, "too_close_to_tell": 3}, "on_each_pair's_order": {"agree": 92, "disagree": 2, "too_close_to_tell": 26}}, "r²SCAN+rVV10 against rev-vdW-DF2": {"on_each_member's_sign": {"agree": 13, "disagree": 0, "too_close_to_tell": 3}, "on_each_pair's_order": {"agree": 99, "disagree": 2, "too_close_to_tell": 19}, "mean_difference": 0.0406, "mean_absolute_difference_as_percent_of_the_mean_size": 21.6, "mean_absolute_difference_in_changes_between_members_as_percent_of_their_mean_size": 31.5}, "optB88-vdW against rev-vdW-DF2": {"on_each_member's_sign": {"agree": 13, "disagree": 0, "too_close_to_tell": 3}, "on_each_pair's_order": {"agree": 103, "disagree": 0, "too_close_to_tell": 17}, "mean_difference": 0.0181, "mean_absolute_difference_as_percent_of_the_mean_size": 8.3, "mean_absolute_difference_in_changes_between_members_as_percent_of_their_mean_size": 9.9}, "RPBE against rev-vdW-DF2": {"on_each_member's_sign": {"agree": 13, "disagree": 0, "too_close_to_tell": 3}, "on_each_pair's_order": {"agree": 102, "disagree": 0, "too_close_to_tell": 18}, "mean_difference": 0.0119, "mean_absolute_difference_as_percent_of_the_mean_size": 10.7, "mean_absolute_difference_in_changes_between_members_as_percent_of_their_mean_size": 16.8}}}]}